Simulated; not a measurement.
{"formula": "Mg2Sn2As3P", "space_group": "C2", "property": "relaxed structure and formation energy", "method": {"name": "r²SCAN+rVV10", "program": "dft", "known_error": "On compounds with a large volume per atom in our tests, it missed measured formation enthalpies by 0.06 eV per atom and volumes by 1.7% on average. Its competing phases and elements may have used any of our builds. Put on one zero, their energies agreed within 0.13 meV per atom in nine of ten, but about one magnetic run in fifty ended in another state."}, "notes": ["A learned potential took the relaxation's first steps, and DFT finished it. No distortion of lower symmetry was looked for, except any that an order of spins or orbitals brings, so the crystal may be unstable against one.", "The values with spin–orbit coupling rest on a further run, with no atom moved. All the others leave it out.", "The hull is built from a list of measured and predicted phases of these elements, in the same method. Most of those were relaxed by a learned potential and then loosely by DFT, which in a few left the potential's cell as it was.", "A label such as As1 counts that element's sites, in the structure's order.", "Our list of phases has no other structure of this formula, so none was compared.", "The gap in r²SCAN+rVV10 is typically 20 to 30% too narrow, by our tests."], "structure": {"cell": {"a": 13.186, "b": 6.044, "c": 6.004, "beta": 116.86}, "sites": [["Mg", "4c", 0.121, 0, 0.8629], ["Sn", "4c", 0.1242, 0.5105, 0.3777], ["As", "2a", 0, 0.2578, 0], ["As", "4c", 0.2502, 0.2579, 0.7533], ["P", "2b", 0, 0.7493, 0.5]], "relaxed_in": "r²SCAN+rVV10", "before_relaxation": {"source": "a calculated one from the Open Quantum Materials Database", "space_group": "C2", "cell": {"a": 13.389, "b": 6.098, "c": 6.087, "beta": 116.81}, "sites": [["Mg", "4c", 0.1218, 0, 0.8645], ["Sn", "4c", 0.1234, 0.5127, 0.3792], ["As", "2a", 0, 0.2582, 0], ["As", "4c", 0.25, 0.2576, 0.7531], ["P", "2b", 0, 0.755, 0.5]]}}, "values": {"formation_energy_eV_per_atom": -0.401, "energy_above_hull_meV_per_atom": 2, "cohesive_energy_eV_per_atom": 3.31, "band_gap_eV": 1.18, "gap_is_direct": true, "least_direct_gap_eV": 1.18, "density_g_per_cm3": 4.21, "volume_Å3_per_atom": 26.68, "magnetic_order": "none", "formation_energy_with_spin_orbit_eV_per_atom": -0.4, "band_gap_with_spin_orbit_eV": 1.13, "least_direct_gap_with_spin_orbit_eV": 1.13, "dimensions_of_bonding": 3, "is_polar": true, "nearest_neighbours_Å": {"Sn–P": 2.53, "Mg–P": 2.54, "Sn–As": 2.6}, "neighbours": {"Mg": "1 P at 2.54 Å and 3 As (1 at 2.60 and 2 at 2.61 Å) [MgPAs₃ tetrahedron, angles 107 to 113°]", "Sn": "1 P at 2.53 Å and 3 As (1 at 2.60 and 2 at 2.61 Å) [SnPAs₃ tetrahedron]", "As1": "2 Sn at 2.61 Å and 2 Mg at 2.61 Å", "As2": "2 Sn at 2.60 and 2.61 Å and 2 Mg at 2.60 and 2.61 Å", "P": "2 Sn at 2.53 Å and 2 Mg at 2.54 Å"}, "lowest_mixture_of_other_formulas": [{"formula": "MgSnAs2", "space_group": "I-42d", "share_of_atoms": 0.6, "formation_energy_eV_per_atom": -0.402, "structure_is_from": "the Materials Project"}, {"formula": "Sn4As3", "space_group": "R-3m", "share_of_atoms": 0.175, "formation_energy_eV_per_atom": -0.087, "structure_is_from": "the Materials Project"}, {"formula": "Mg3P2", "space_group": "Ia-3", "share_of_atoms": 0.138, "formation_energy_eV_per_atom": -0.811, "structure_is_from": "the Materials Project"}, {"formula": "MgP4", "space_group": "P2_1/c", "share_of_atoms": 0.087, "formation_energy_eV_per_atom": -0.398, "structure_is_from": "the Materials Project"}], "energy_above_that_mixture_meV_per_atom": 2}, "notes_on_the_results": {"notes": ["Through its 3 As and 1 P, Mg shares corners with 4 Mg (Mg–P/As–Mg 107 to 111°) and 8 Sn. Through its 3 As and 1 P, Sn shares corners with 8 Mg and 4 Sn (Sn–P/As–Sn 108 to 110°).", "The formation energy is relative to hcp Mg, grey Sn, grey As and black P (measured enthalpies usually start from red P or else from white P, which lies higher).", "No moments survive from a start with parallel spins.", "The band gap is direct, at Γ."]}, "run_times": {"relaxation_and_ground_state": ["The learned potential PET-MAD, first guess at the structure, which DFT may not use (8 atoms): 11 s on 4 vCPUs (AMD EPYC).", "r²SCAN+rVV10 single point, 3 runs (8 atoms): from 9 s (32 k-points) to 30 s (200 k-points) on 4 vCPUs, summing to 49 s.", "r²SCAN+rVV10 relaxation (8 atoms, 50 k-points, 7 steps): 7 s on 16 vCPUs (AMD EPYC).", "r²SCAN+rVV10 single point with band energies, 2 runs (8 atoms, 50 k-points): 8 s (bands at 5 k-points) and 21 s (bands at 106 k-points) on 4 vCPUs (Intel Xeon 6975P-C).", "r²SCAN+rVV10+SOC single point with band energies (8 atoms, 32 k-points, bands at 11 k-points): 9 s on 16 vCPUs (Intel Xeon).", "Together these used 10 vCPU-minutes."]}}